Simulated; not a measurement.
{"formula": "LaBiCu2O2Se2", "space_group": "P4mm", "property": "point defect", "of": {"defect": "Bi vacancy"}, "method": {"name": "HSE06 supercell at one k-point, with the atoms held where r²SCAN left them after a search in PBEsol, and corrected for its size", "program": "VASP 6.6.1, with our DFT code for the band gap and the permittivities, and pydefect 0.10.1 for the correction"}, "notes": ["Charges from +1 to −3 were calculated, in a supercell of 64 atoms whose images lie 11.3 Å apart. There, at one mean-value k-point, away from Γ, VASP relaxed 19 defect structures with PBEsol, and then, with r²SCAN, the best at each charge that the defect held. A relaxation stops, often at its first step in the second functional, once it is predicted to gain under 4 meV more in the first or 8 meV in the second, and that gain is counted. One that runs out of steps may have up to 50 meV left. The size correction (after Kumagai and Oba) uses a static permittivity of 23 to 63 by axis, from our DFT code's perturbation theory with r²SCAN. That functional gives this crystal a direct gap of only 0.48 eV, so the permittivity is a rough one, from a coarse k-mesh that avoids the points of high symmetry.", "At a charge of −1 or above, the vacancy's holes can bond the anions around it in many ways. So further starting structures brought those anions together, or moved one towards the empty site. The most promising new structures, if any, were also relaxed in r²SCAN, and count where it finds them clearly lower. A still lower one isn't ruled out.", "A shallow level's depth isn't the hybrid's own, since the model takes its mass and permittivity from the study in r²SCAN.", "The remaining notes are on the crystal's structure and ground state.", "r²SCAN binds monovalent Cu in oxides too weakly against divalent Cu and the metal, by about 0.1 eV for each Cu atom in our test against measurement. So it makes Cu₂O unstable against CuO and Cu, though the real one is stable.", "The ground state's two gaps alone don't show whether spin–orbit coupling has inverted the bands.", "r²SCAN puts Cu's and Ag's filled d levels too high, so such a compound's gap is typically 0.6 to 1.1 eV too narrow, and can close.", "With spin–orbit coupling a gap in r²SCAN is usually too narrow, unless the bands are inverted, so it needn't be nearer the real one than the gap without."], "caution": "Some of these results are doubtful; see the notes after them.", "structure": {"cell": {"a": 3.994, "c": 8.902}, "sites": [["La", "1a", 0, 0, 0], ["Bi", "1b", 0.5, 0.5, 0.2795], ["Cu", "2c", 0.5, 0, 0.6483], ["O", "2c", 0.5, 0, 0.1498], ["Se", "1a", 0, 0, 0.4843], ["Se", "1b", 0.5, 0.5, 0.8223]], "relaxed_in": "r²SCAN", "starting_structure": "a calculated one from the Open Quantum Materials Database"}, "values": {"host_band_gap_eV": 1.01, "stable_charges": [0, -1, -2, -3], "transition_levels": [{"charges": "0/-1", "above_valence_band_eV": 0.01, "below_conduction_band_eV": 1.0, "kind": "shallow acceptor"}, {"charges": "-1/-2", "above_valence_band_eV": 0.04, "below_conduction_band_eV": 0.97, "kind": "shallow acceptor"}, {"charges": "-2/-3", "above_valence_band_eV": 0.09, "below_conduction_band_eV": 0.92, "kind": "shallow acceptor"}]}, "ground_state": {"method": "r²SCAN", "program": "our DFT code", "energy_above_hull_meV_per_atom": 8, "magnetic_order": "none"}, "notes_on_the_results": {"notes": ["VASP then ran HSE06 on two of the defect's structures and on the perfect cell, with the atoms held. Those are the states that were stable in r²SCAN or might become so, and the hybrid hasn't tested any other charge. The valence-band top is the perfect cell's highest level, moved by r²SCAN's step from its k-point to the true top, and the gap of 1.0 eV is HSE06's by our DFT code. These values leave out spin–orbit coupling, which narrows the ground state's gap by 0.22 eV.", "As the Fermi level rises through the gap, the defect's charge goes from 0 to −1, then −2, then −3. (0/−1) is shallow: no deeper state of its hole was found, and a hydrogen-like model with a calculated band mass of 1.5 free-electron masses binds it by roughly 0.01 eV. (−1/−2) is shallow: no deeper state of its hole was found, and a hydrogen-like model with a calculated band mass of 1.5 free-electron masses binds it by roughly 0.041 eV. (−2/−3) is shallow: no deeper state of its hole was found, and a hydrogen-like model with a calculated band mass of 1.5 free-electron masses binds it by roughly 0.092 eV. No positive state was found to be stable in the gap.", "Counting from the valence-band top, the study from r²SCAN's energies, in the same gap, has (0/−1) shallow, about 0.01 eV from the valence-band top by a hydrogen-like model; (−1/−2) shallow, about 0.041 eV from the valence-band top by a hydrogen-like model; (−2/−3) shallow, about 0.092 eV from the valence-band top by a hydrogen-like model.", "At a charge of −3, its 4 nearest O (at first 2.31 Å away) move about 0.3 Å outwards.", "In HSE06 some of the charge is in a band at a charge of −2, so that state is left out.", "These further numbers aren't settled. A state at a charge of −2 isn't counted, since some of the charge is in a band. If it is counted, then by HSE06's own states, at −2 and −3, (−2/−3) lies 0.13 eV above the valence-band top. The energy of so spread a hole depends on the cell. At its one k-point, the perfect crystal's highest filled level lies 0.05 eV below the valence-band top, and the hole gains up to 0.12 eV by exchange with itself."], "on_the_method": {"known_error": "This sort of defect wasn't checked systematically, but donors' levels deeper than 0.1 eV were 0.3 eV from measured ones on average, and anion vacancies' 0.5 eV."}}, "run_times": {"this_property": ["Our DFT code, r²SCAN single point, 2 runs (8 atoms): 7 s (64 k-points) and 7 s (294 k-points) on 4 vCPUs (AMD EPYC).", "Our DFT code, HSE06 single point with band energies (8 atoms, 147 k-points, bands at 1 k-point): 56 s on 16 vCPUs (AMD EPYC).", "Our DFT code, r²SCAN single point with band energies (8 atoms, 128 k-points, bands at 4 k-points): 9 s on 4 vCPUs (AMD EPYC).", "Our DFT code, r²SCAN DFPT permittivity and Born charges with their ground state (8 atoms, 64 k-points): 4.7 min on 4 vCPUs (AMD EPYC).", "Our DFT code, r²SCAN DFPT Γ-point phonons with their ground state (8 atoms, 64 k-points): 21 min on 4 vCPUs (AMD EPYC).", "pydefect, finite-size charge corrections, 21 runs: 2 to 3 s each on 4 vCPUs, summing to 46 s.", "Its runs, timed or not, include those on the perfect crystal, and the semilocal search for the defect's structures."]}}